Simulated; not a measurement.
{"formula": "BaIn2(P2O7)2", "space_group": "C2/c", "property": "Seebeck coefficient against doping and temperature", "of": {"carriers": "holes"}, "method": {"name": "Boltzmann equation at a constant relaxation time, on r²SCAN's bands with spin–orbit coupling", "program": "The DFT code and BoltzTraP2 26.3.1", "known_error": "In our only tests with gaps over 1 eV in r²SCAN, on three oxides and TiCoSb, whose gaps reach 2.2 eV, it fell short of all 14 measured coefficients, typically by a third. Our checks add no k-points between the lines that a note describes, so a value can occasionally be off by several times what they show, above all where many bands cross near an edge, as in a supercell."}, "notes": ["Each mass is that of one parabolic band with as many holes and the same conductivity or Seebeck coefficient.", "The values without an axis are for grains of all orientations side by side. In so low a symmetry the axes are the conductivity's principal ones, which are found anew at each doping and temperature.", "While one sign of carrier conducts, the coefficient depends on how the relaxation time changes with energy, and not on its length. The second set of values has scattering in proportion to the density of states, which in doped crystals missed measurements by more, nearly always falling short, and sometimes had the wrong sign.", "Doping only moves the Fermi level in the static crystal's bands, which is crude at 10²¹ per cm³. Phonon drag and polarons are left out, and whether the crystal can be so doped or so heated isn't calculated.", "The remaining notes are on the crystal's structure and ground state.", "The gap in r²SCAN is typically 20 to 30% too narrow, by our tests."], "caution": "Some of these results are doubtful; see the notes after them.", "values": {"net_doping_per_cm3": [1e+18, 1e+19, 1e+20, 1e+21], "seebeck_coefficient_microvolt_per_K": {"300 K": [709, 511, 314, 125], "600 K": [766, 567, 369, 170], "900 K": [797, 599, 400, 201]}, "seebeck_coefficient_with_scattering_by_density_of_states_microvolt_per_K": {"300 K": [656, 458, 261, 80], "600 K": [736, 537, 339, 146], "900 K": [777, 578, 380, 183]}, "seebeck_coefficient_by_axis_microvolt_per_K": {"best conducting": {"300 K": [702, 504, 307, 120], "600 K": [762, 564, 366, 170], "900 K": [802, 604, 405, 210]}, "second": {"300 K": [704, 506, 309, 119], "600 K": [752, 554, 355, 152], "900 K": [776, 577, 378, 175]}, "third": {"300 K": [754, 556, 357, 156], "600 K": [804, 605, 406, 204], "900 K": [824, 625, 426, 222]}}, "conductivity_over_relaxation_time_1e18_per_ohm_m_s": {"300 K": [0.0044, 0.044, 0.43, 3.5], "600 K": [0.0026, 0.026, 0.25, 2.2], "900 K": [0.0018, 0.018, 0.17, 1.6]}, "conductivity_over_relaxation_time_by_axis_1e18_per_ohm_m_s": {"best conducting": {"300 K": [0.0063, 0.063, 0.61, 4.9], "600 K": [0.0035, 0.035, 0.35, 3.0], "900 K": [0.0024, 0.024, 0.24, 2.2]}, "second": {"300 K": [0.0052, 0.052, 0.51, 4.1], "600 K": [0.0029, 0.029, 0.28, 2.4], "900 K": [0.0018, 0.018, 0.18, 1.5]}, "third": {"300 K": [0.0017, 0.017, 0.17, 1.6], "600 K": [0.0014, 0.014, 0.13, 1.2], "900 K": [0.0011, 0.011, 0.11, 0.99]}}, "fermi_level_below_the_valence_band_top_eV": {"300 K": [-0.16, -0.1, -0.04, 0.04], "600 K": [-0.37, -0.26, -0.14, -0.01], "900 K": [-0.61, -0.43, -0.25, -0.06]}, "conductivity_mass_in_electron_masses": {"300 K": [6.4, 6.4, 6.6, 8.0], "600 K": [11, 11, 11, 13], "900 K": [16, 16, 16, 18]}, "seebeck_mass_in_electron_masses": {"300 K": [5.3, 5.3, 5.3, 4.8], "600 K": [4.1, 4.1, 4.1, 3.7], "900 K": [3.5, 3.5, 3.5, 3.2]}, "highest_power_factor_over_relaxation_time_1e10_W_per_m_K2_s": {"300 K": 6.4, "600 K": 6.5, "900 K": 6.3}, "doping_at_that_power_factor_per_cm3": {"300 K": 5e+20, "600 K": 7e+20, "900 K": 1e+21}, "seebeck_coefficient_at_that_power_factor_microvolt_per_K": {"300 K": 184, "600 K": 196, "900 K": 201}, "gap_of_these_bands_eV": 5.02}, "structure": {"cell": {"a": 10.946, "b": 10.685, "c": 9.914, "beta": 103.54}, "sites": [["Ba", "4c", 0.25, 0.25, 0], ["In", "4a", 0, 0, 0], ["In", "4e", 0, 0.4462, 0.25], ["P", "8f", 0.0559, 0.309, 0.5605], ["P", "8f", 0.2245, 0.0449, 0.3002], ["O", "8f", 0.0158, 0.1785, 0.5941], ["O", "8f", 0.0373, 0.402, 0.9017], ["O", "8f", 0.0683, 0.3198, 0.4129], ["O", "8f", 0.1347, 0.0863, 0.1666], ["O", "8f", 0.1637, 0.0143, 0.418], ["O", "8f", 0.187, 0.4386, 0.2143], ["O", "8f", 0.1905, 0.3301, 0.6639]], "relaxed_in": "r²SCAN", "starting_structure": "a calculated one from the Materials Project"}, "ground_state": {"method": "r²SCAN", "program": "dft", "energy_above_hull_meV_per_atom": 0, "magnetic_order": "none"}, "notes_on_the_results": {"notes": ["The holes are so heavy that they may hop rather than move in bands, which the calculation assumes.", "The bands have a gap of 5.02 eV, against a gap of 5.02 eV without spin–orbit coupling.", "Within 0.3 eV of their top, the valence bands have maxima at the zone-boundary point k = (0, 1, 0) (one valley), at the zone-boundary point k = (1, 0, −0.5) (one valley, 0.03 eV lower), at the zone-boundary point k = (0.5, 0.5, 0) (one valley, 0.18 eV lower) and at the zone-boundary point k = (0.5, 0.5, 0) (2 valleys, 0.23 eV lower). Here k is in the reciprocal axes of the conventional cell. Valleys with a barrier of under 15 meV between them count as one. Where two bands cross, the interpolation can make the crossing look like a valley.", "The sums count the calculated bands' states within 1.2 eV of the band edges, with BoltzTraP2's limit on the Fermi function's argument (fd._FD_XMAX) set to 60. For the second set, our script finds the mean squared velocity at each energy in bins of 0.005 meV, on up to eight randomly shifted k-meshes.", "BoltzTraP2 interpolated the bands from 313 k-points that symmetry leaves distinct, and misses further points near the edges by about 1 meV. The crystal's lattice planes lie up to 9.6 Å apart, so each k-point near a band edge was put on a line of 12 across the zone, at right angles to those planes. As a check, the sums were repeated with lines of half as many, and with a Fourier series that is smoother from one line to the next, each time with other random shifts. That changes the given tables of Seebeck coefficients and conductivities by 3% or less, with a coefficient's size taken as at least 86 μV/K and at most 500.", "The highest power factor is sought among the dopings of 10¹⁷ to 10²¹ per cm³ that give the coefficient the carriers' own sign, and leave the Fermi level within 0.5 eV of the gap. At 900 K it is still rising at one of those limits."]}, "run_times": {"this_property": ["r²SCAN+SOC single point with band energies, 3 runs (42 atoms, 18 k-points): from 68 s (bands at 24 k-points) to 2.1 min (bands at 80 k-points) on 16 vCPUs (AMD EPYC), summing to 4.6 min.", "r²SCAN+SOC single point with band energies, 2 runs (42 atoms, 18 k-points): 7.5 min (bands at 108 k-points) and 9.1 min (bands at 107 k-points) on 16 vCPUs (Intel Xeon).", "BoltzTraP2, band interpolation and Boltzmann transport, 3 runs (42 atoms, 23 bands): from 16 s to 26 s (both of those: 313 irreducible k-points) on 4 vCPUs (AMD EPYC), summing to 61 s.", "BoltzTraP2, band interpolation and search for valleys (42 atoms, 23 bands, 104 irreducible k-points): 2 s on 4 vCPUs (AMD EPYC).", "Together these used 5.7 vCPU-hours."]}}